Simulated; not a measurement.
{"title": "Diffusion of Bi through Nb₄N₃, by Nb vacancies", "series": ["Bi in conducting nitrides, on a metal's site", "Guests in Nb₄N₃, on the Nb site"], "method": "Plane-wave PAW DFT in our DFT code, in a neutral periodic cell of the ideal crystal, of fixed size, at 0 K, with no zero-point energy or spin–orbit coupling. The learned potential PET-OMat-S 1.0 proposed starting structures, and gives none of the values. r²SCAN relaxed them with quicker settings: a 2×2×2 k-mesh, a smearing of 0.2 eV, coarser grids, larger cores for a host's late metals, and plane waves that fade out around 390 eV. r²SCAN's energies are single points at those structures, on a 6×6×6 mesh (interpolated from a coarser one) with that cutoff at 510 eV and a search for lower electronic and magnetic states, and are extrapolated from a smearing of 0.1 eV to none. PBEsol, RPBE and optB86b-vdW gave single points on the coarse mesh, with spin only where r²SCAN has moments and with those structures stretched to each one's own lattice, and take r²SCAN's correction for the mesh.", "search": "The potential found 30 forms and tried 108 paths between them. r²SCAN then made 21 relaxations, screened the saddles that could matter by single points, and made 14 climbing-image elastic bands, from bent starts. No saddle's vibrations were calculated. The search allows one vacancy, within 5.5 Å of the guest, and at most one host atom on a wrong site, so it leaves out clusters of vacancies. This is diffusion through the perfect lattice, while in a real film grain boundaries are often much faster.", "definitions": "The migration barrier is the highest saddle of the lowest path found on which the guest can travel without end, over the defect's lowest form. The pair has to travel as a whole, so the vacancy must also get round the guest, or leave it and come back. A binding energy is positive where the two attract. The activation energies are the highest saddle over the lone guest on its site, with and without the cost of making the vacancy, and hold at low temperature while few guests are paired. But where a vacancy costs less than the binding energy, most guests on these sites are paired in equilibrium, so the one with equilibrium vacancies counts from the pair, and equals the migration barrier. Clusters aren't allowed for. A guest that prefers another sort of site has to pay that difference too. A removed host atom goes to a reservoir at either of two limits. Each is where the host meets that pure element (body-centred cubic Nb; N₂ gas) or, if that comes first, where the other element's vacancies cost nothing. Each method has its own limits, which are named as in r²SCAN. These are outer bounds, which ignore antisites, the host's other compounds and any that the guest would form. A relaxation volume is by how much the defect would swell the crystal at a fixed shape (which the bulk modulus also assumes), and directions are on the conventional cell's three axes.", "known_errors": "Against measurements, the main method's activation energies with equilibrium vacancies, taken at a pure element's chemical potential or midway between the two and not at these records' narrower limits, were 51% off on average (2.25 eV, and at worst 101% too high, for Mo in MoSi₂) for 10 cases in TiC, ZrC, NbC, NiAl, MoSi₂, TiSi₂, CoSi₂ and TiN, and 9 were too high. That misses our mark for the values. The other functionals erred alike. The cell's size and the search's limits explain a part. The rest, which wasn't tested, is probably that real samples are off stoichiometry, and diffuse by clusters of defects or along boundaries. So diffusion in a real film may be many decades faster. The barrier wasn't checked apart from the other terms. In tests, a final mesh 1.6 times as dense moved 9 barriers by 0.01 eV on average (0.4% of their size, and 0.03 eV at most), and 21 vacancies' formation energies by 0.03 eV on average (1.4% of their size, and 0.13 eV at most). Cells of twice the size moved 14 barriers by 0.09 eV on average (3.0% of their size, and 0.39 eV at most), and 12 vacancies' formation energies by 0.07 eV on average (2.3% of their size, and 0.29 eV at most). VASP in our DFT code's place moved 7 barriers by 0.01 eV on average (0.3% of their size, and 0.02 eV at most), and 4 vacancies' formation energies by 0.01 eV on average (0.3% of their size, and 0.02 eV at most). The search can miss a lower path or form. Of 53 routes that a test searched again, twice as hard and with other potentials, 4 ended with a saddle or a resting form over 0.1 eV lower, and 2 with one that much higher, by up to 23% of the barrier. Binding energies are less sure in proportion. The denser mesh moved 7 of them by 0.03 eV on average (9% of their size, and 0.06 eV at most), and the larger cells moved 10 by 0.04 eV (10%, and 0.14 eV at most).", "doubts": ["Some of these results are doubtful; see the notes after them."], "host": {"name": "Nb₄N₃", "structure": "Nb₄N₃ type, which is rock salt with ordered vacancies on a quarter of the nitrogen sites", "space_group": "I4/mmm (139)", "r²SCAN lattice constants, Å": [4.396, 4.396, 8.615], "r²SCAN bulk modulus, GPa": 299, "supercell": "112 sites, at least 12.31 Å from their images", "formation energy, eV per atom": {"r²SCAN": -1.13, "PBEsol": -1.17, "RPBE": -0.84, "optB86b-vdW": -1.16}, "r²SCAN mean Bader charges, e": {"Nb": 1.36, "N": -1.82}, "r²SCAN chemical potentials, in eV from the pure elements'": {"Nb-rich (where N vacancies cost nothing)": {"Nb": -0.1, "N": -2.51}, "N-rich (where Nb vacancies cost nothing)": {"Nb": -1.73, "N": -0.34}}}, "values": {"migration barrier, eV": {"r²SCAN": 5.22, "PBEsol": 4.96, "RPBE": 4.72, "optB86b-vdW": 5.0}, "vacancy's formation energy, eV": {"against pure Nb": {"r²SCAN": 1.73, "PBEsol": 2.21, "RPBE": 1.45, "optB86b-vdW": 2.07}, "Nb-rich (where N vacancies cost nothing)": {"r²SCAN": 1.63, "PBEsol": 2.2, "RPBE": 1.37, "optB86b-vdW": 2.05}, "N-rich (where Nb vacancies cost nothing)": {"r²SCAN": 0.0, "PBEsol": 0.16, "RPBE": 0.0, "optB86b-vdW": 0.04}}, "activation energy with equilibrium vacancies, eV": {"Nb-rich (where N vacancies cost nothing)": {"r²SCAN": 5.22, "PBEsol": 5.12, "RPBE": 4.72, "optB86b-vdW": 5.04}, "N-rich (where Nb vacancies cost nothing)": {"r²SCAN": 5.22, "PBEsol": 4.96, "RPBE": 4.72, "optB86b-vdW": 5.0}}, "binding energy of the lowest pair, eV": {"r²SCAN": 2.05, "PBEsol": 2.04, "RPBE": 1.78, "optB86b-vdW": 2.01}, "activation energy at a fixed concentration of vacancies, eV": {"r²SCAN": 3.17, "PBEsol": 2.92, "RPBE": 2.94, "optB86b-vdW": 3.0}, "the path's highest hop that moves the guest": {"note": "Only converged hops that the travel needs count here, and not any that merely lead to its start, so the printed path can have a higher one.", "in which": "the guest moves 2.96 Å", "its top over the lowest pair, eV": {"r²SCAN": 4.33, "PBEsol": 4.31, "RPBE": 3.91, "optB86b-vdW": 4.29}}, "directions": "That barrier is for travel within the (0 0 1) plane or any equivalent. A vacancy that goes further than 5.5 Å from the guest wasn't tried, and might open more directions at that barrier.", "migration barrier in all three dimensions (an upper bound), eV": {"r²SCAN": 5.43, "PBEsol": 5.52, "RPBE": 4.97, "optB86b-vdW": 5.45}, "agreement": "r²SCAN, PBEsol, RPBE and optB86b-vdW put the migration barrier from 4.72 to 5.22 eV, a spread of 10% of r²SCAN's value."}, "rates": {"about": "Each is log₁₀ of a rate in s⁻¹, as ν exp(−E/kT) with that functional's energy. ν is 4.3 THz, the frequency in a sine-shaped well of the limiting hop's r²SCAN height, length and mass. That leaves out the entropy and the number of equivalent hops, which can add two or more decades, and an error of 0.1 eV is 0.75 decades at 400 °C.", "one pair's passages over the highest saddle": {"100 °C": {"r²SCAN": -57.8, "PBEsol": -54.3, "RPBE": -51.1, "optB86b-vdW": -54.9}, "400 °C": {"r²SCAN": -26.4, "PBEsol": -24.5, "RPBE": -22.7, "optB86b-vdW": -24.8}, "800 °C": {"r²SCAN": -11.9, "PBEsol": -10.6, "RPBE": -9.5, "optB86b-vdW": -10.9}}}, "the lowest form, in r²SCAN": {"form": "The guest lies off the sites, 1.49 Å from the nearest. Empty or shared sites: Nb (1.5 Å from the guest), Nb (1.5 Å from the guest), N (1.6 Å from the guest). An atom of N (3.5 Å from the guest) lies off the sites, 2.12 Å from an atom of Nb.", "guest's nearest atoms' distances, Å": {"Nb": [2.77, 2.77, 2.8, 2.8, 3.24, 3.26, 3.34, 3.41], "N": [2.87, 2.87, 2.88, 2.88, 3.27, 3.42, 3.48, 3.54]}, "guest's Bader charge, e": -0.19, "guest's Bader volume, Å³": 23.9, "guest's moment, μB": 0.0, "relaxation volume, Å³": 2.7, "atoms around the guest (x y z from it, Å)": "Nb 2.35 1.05 -1.03; Nb -2.36 1.05 -1.03; Nb 2.29 -1.11 1.15; Nb -2.29 -1.11 1.15; N 2.39 -1.16 -1.09; N -2.39 -1.16 -1.09; N 2.38 1.13 1.16; N -2.38 1.13 1.16; Nb 0.00 -3.07 1.04; Nb 0.00 0.95 -3.11; N 0.00 -1.12 -3.07; Nb 0.00 3.19 -0.99; Nb 0.00 -1.06 3.24; N 0.00 3.23 1.15; N 0.00 1.09 3.31"}, "the highest saddle, in r²SCAN": {"on a hop in which": "an atom of Nb moves 3.04 Å", "that atom's nearest atoms' distances, Å": {"N": [2.01, 2.16, 2.42], "Nb": [2.54]}, "guest's nearest atoms' distances, Å": {"N": [2.53, 2.54, 2.57, 2.64, 3.04], "Nb": [2.72, 2.72, 2.73, 2.74, 2.83, 3.27]}, "guest's Bader charge, e": 0.15, "guest's Bader volume, Å³": 19.1, "guest's moment, μB": 0.0, "relaxation volume, Å³": 10.3, "atoms around the guest (x y z from it, Å)": "N -0.02 2.34 0.96; N 2.35 0.02 0.95; N 0.02 -2.36 1.01; N -2.46 0.27 0.91; Nb -0.02 2.41 -1.26; Nb -0.04 -2.39 -1.29; Nb 2.41 0.02 -1.29; Nb -2.40 0.01 -1.33; Nb -1.68 -1.33 1.85; N 0.01 -0.06 3.04; Nb 0.01 0.03 -3.27; Nb 2.26 -2.22 0.95; Nb 2.22 2.24 1.00; Nb -2.25 2.33 0.88; N 2.21 -2.20 -1.27; N -2.21 -2.19 -1.32; N 2.22 2.24 -1.24; N -2.23 2.25 -1.31"}, "path": {"about": "Energies here are r²SCAN's with the quicker settings, over form A, which is the lowest with the final ones. These hops can be repeated without end, and each round advances the guest by 2.2 Å along [0 1 0] on average.", "forms": {"A": {"energy, eV": 0.0, "form": "The guest lies off the sites, 1.49 Å from the nearest. Empty or shared sites: Nb (1.5 Å from the guest), Nb (1.5 Å from the guest), N (1.6 Å from the guest). An atom of N (3.5 Å from the guest) lies off the sites, 2.12 Å from an atom of Nb."}, "B": {"energy, eV": 1.77, "form": "The guest is on a site of Nb, 0.22 Å from its centre. Empty site: Nb (2.9 Å from the guest)."}, "C": {"energy, eV": 3.25, "form": "The guest is on a site of Nb, 0.46 Å from its centre. Empty site: Nb (3.5 Å from the guest)."}, "D": {"energy, eV": 2.0, "form": "The guest is on a site of Nb, 0.52 Å from its centre. Empty site: Nb (3.0 Å from the guest)."}}, "hops": [{"from": "B", "to": "C", "in which": "the guest moves 3.25 Å", "top, eV": 4.8}, {"from": "C", "to": "D", "in which": "an atom of Nb moves 3.04 Å", "top, eV": 5.26}, {"from": "D", "to": "D", "in which": "the guest moves 2.96 Å", "top, eV": 4.33}, {"from": "D", "to": "C", "in which": "an atom of Nb moves 3.04 Å", "top, eV": 5.26}, {"from": "C", "to": "B", "in which": "the guest moves 3.25 Å", "top, eV": 4.8}]}, "notes_on_the_results": {"doubts": ["The host's atoms are arranged otherwise in the lowest pair than round the lone vacancy. The other methods take r²SCAN's choice for each, which may itself make their binding energies differ."]}, "run_times": ["r²SCAN relaxation of the perfect supercell, in our DFT code (112 atoms): 61 s on 16 vCPUs (AMD EPYC).", "r²SCAN single points at the full cutoff, on the fine mesh with a search for lower electronic states, and on the coarse mesh, in our DFT code, 2 runs (111 to 112 atoms): 877 to 1,091 s each on 16 vCPUs (AMD EPYC).", "single points in PBEsol, RPBE, optB86b-vdW, in our DFT code, 2 runs (111 to 112 atoms): 123 to 143 s each on 8 vCPUs (AMD EPYC).", "relaxations of a reference crystal or molecule in each functional, in our DFT code, 8 runs (1 to 7 atoms): 7 to 106 s each on 8 vCPUs (AMD EPYC).", "a search for forms and paths with the learned potential PET-OMat-S 1.0, which only proposes structures (111 atoms): 905 s on 8 vCPUs (AMD EPYC).", "a stretch of the search for the lowest path, which is many r²SCAN relaxations and elastic bands, in our DFT code (111 atoms): 367 s on one H100.", "r²SCAN single points at the full cutoff, on the fine mesh with a search for lower electronic states, and on the coarse mesh, in our DFT code, 8 runs (111 to 112 atoms): 41 to 72 s each on one H100.", "single points in PBEsol, RPBE, optB86b-vdW, in our DFT code, 2 runs (111 to 112 atoms): 10 to 51 s each on one H100.", "a search for single sites' forms with the learned potential PET-OMat-S 1.0, which only proposes structures, 2 runs (111 to 112 atoms): 119 to 933 s each on 4 vCPUs (AMD EPYC).", "r²SCAN relaxations of one site, in our DFT code, 2 runs (111 to 112 atoms): 272 to 590 s each on 8 vCPUs (AMD EPYC, AMD EPYC 9755)."]}